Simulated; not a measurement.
{"formula": "HfTi6Nb", "space_group": "Amm2", "property": "Bader charges", "method": {"name": "r²SCAN, with Bader's analysis of the density", "program": "our DFT code", "known_error": "In our tests on over 100 crystals, our DFT code's and VASP's mean charges of an element differed by 0.01 e in the median, and by about 0.3 e at most, in perchlorates, where our DFT code's match a calculation with all the electrons."}, "notes": ["Sites are numbered by element in the order of the structure's list, and are given only where an element's atoms differ by 0.05 e or more.", "A Bader charge is not an oxidation state: in a salt it's usually smaller, and in an alloy it also counts how the atoms share the space.", "Our own script averages the atoms' charges, and gives any maximum of the density on a bond between two like atoms of a non-metal or metalloid to those atoms.", "Electrons between the atoms, as in an electride, count as an atom's unless the density has a maximum there.", "The values leave out spin–orbit coupling.", "The remaining notes are on the crystal's structure and ground state.", "A non-collinear magnetic order, of which none was calculated, may be lower.", "r²SCAN can give a metal moments that are too large, or that the real one lacks, and can choose the wrong order."], "structure": {"cell": {"a": 4.499, "b": 7.16, "c": 8.959}, "sites": [["Hf", "2a", 0, 0, 0], ["Ti", "2b", 0.5, 0, 0.2222], ["Ti", "2b", 0.5, 0, 0.7698], ["Ti", "4d", 0, 0.2168, 0.2763], ["Ti", "4e", 0.5, 0.216, 0.4992], ["Nb", "2a", 0, 0, 0.5557]], "relaxed_in": "r²SCAN", "starting_structure": "a calculated one from the Alexandria database"}, "values": {"mean_charges_e": {"Hf": -0.31, "Ti": 0.34, "Nb": -1.75}, "charges_of_unlike_sites_e": {"Ti1": -0.07, "Ti2": 0.67, "Ti3": 0.32, "Ti4": 0.41}, "mean_basin_volumes_Å3": {"Hf": 22.7, "Ti": 15.6, "Nb": 27.9}}, "ground_state": {"method": "r²SCAN", "program": "our DFT code", "energy_above_hull_meV_per_atom": 80, "magnetic_order": "antiferromagnetic"}, "run_times": {"this_property": ["Our DFT code, r²SCAN single point with Bader charges (16 atoms, 324 k-points, spin-polarised): 2.8 min on 16 vCPUs (AMD EPYC)."]}}